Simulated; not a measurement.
{"step": "Co(iPr-amd)2* + H* → Co(iPr-amd)* + HiPr-amd*", "abbreviations": {"HiPr-amd": "N,N'-diisopropylacetamidine, C8H18N2", "iPr-amd": "N,N'-diisopropylacetamidinate, C8H17N2"}, "face": "CoSi(100)", "about": "Part of a network of reactions for the thermal atomic layer deposition of CoSi on itself. The slab was cut from the crystal at rev-vdW-DF2's lattice (a = 4.419 Å), and is 7.5 Å thick, with its lowest 50% of atoms held and Co and Si outermost. In rev-vdW-DF2 it had the lowest surface energy, by only 1 to 3%, of 29 endings of 6 low-index faces that aren't polar, each in its smallest cell, at chemical potentials midway between those of the film's equilibria with its two neighbouring solids. In rev-vdW-DF2's tests of this slab with Cl, CO and an adatom, a finer k-mesh than the energies' moved an energy of adsorption by up to 0.008 eV (0.5%), a wider cell (where the site was the same) by 0.005 eV (0.3%), and more held layers by 0.01 eV (0.7%), where the percentages are of those energies' mean size. The clean slab has no moment in rev-vdW-DF2, but r²SCAN+rVV10 has a magnetic state that is 20 meV an atom lower, which isn't used.", "method": "Plane-wave PAW DFT in our DFT code. rev-vdW-DF2 made the structures and vibrations, from starts that learned potentials proposed, and r²SCAN+rVV10, optB88-vdW and RPBE are single points on those structures. optB88-vdW is close kin to rev-vdW-DF2, so their agreement shows little, and RPBE has no dispersion, so it binds large fragments too weakly. A star marks what is adsorbed. Each fragment is alone in its cell on a clean face, where a film that grows is crowded and rough. Energies are electronic, with no zero-point energy unless they say so. The slab is Co64Si64, with its lowest 64 atoms held, in a cell of 1.56 nm² by 27.5 Å, with a dipole correction. Its k-mesh is 2×2 shifted for structures and 2×2 shifted for energies, which are extrapolated from a Gaussian smearing of 0.2 eV. Each energy had a search for lower electronic states. rev-vdW-DF2's also tested for a magnet, and the other methods have spin only where it found one. Wavenumbers are with the slab held still, so by the reduced mass the stretch of a bond to one of its atoms is too low, by up to about half where that atom is much the lighter. Reactants and products are each at their lowest found, and apart, from runs that aren't among those timed here. For a metal complex that any cycle doses, a whole silane, H2, O2, O3 and N2O, that is only among the forms in which it lands from the gas. Atoms count as bonded within 1.22 times the sum of their covalent radii plus 0.1 Å, and hollows of different stacking aren't told apart.", "search": "The learned potential PET-MAD began 64 scans, and refined the lowest, which it also tried at 24 other places. Another learned potential climbed from 32 copies of the lowest tops. A second search began from a low pose of Co(iPr-amd)2* that DFT had relaxed. DFT tried 2 of the lowest paths, and a lower one may exist. Moves between sites and conformers are taken to be faster than the step. One calculator jumped between all these structures, which is the likely cause of any warning on its trajectory's energy.", "known_errors": ["Against 15 barriers of small molecules on Ru, Rh, Ir and NiAl, derived from measurements (three are those of functionals that match molecular beams, one of them RPBE), the mean absolute error was 0.41 eV (46% of the mean size) in rev-vdW-DF2, 0.50 (55%) in r²SCAN+rVV10, 0.35 (39%) in optB88-vdW and 0.16 (18%) in RPBE. On average rev-vdW-DF2 put the 7 from the gas 0.56 eV (77%) too low, the 5 splittings on the surface 0.29 eV (31%) too low and the 3 recombinations 0.28 eV (22%) too high. In rev-vdW-DF2, 29 differences between them of over 0.2 eV (0.87 on average) were 58% off, and 86% had the right sign. So rev-vdW-DF2 missed our pass mark (0.2 eV and 25%, with differences under 50% off and 85% right in sign). RPBE met it. Trends between faces are barely tested. No measured case had a halogen, a precursor or a large ligand, or was on Mo or a silicide.", "In all 26 whole reactions that were checked against tabulated enthalpies (of metal halides, carbonyls and RuO₄), all four methods put the way from the gaseous precursor to the film too far uphill, by a mean 1.6 to 1.9 eV a molecule (47% to 57% of the mean size). Their spread doesn't show this error, and how it's shared among the steps is unknown.", "A random 162 steps were searched again on PET-MAD alone, about three times as hard and from another seed. In rev-vdW-DF2 its top was over 0.1 eV lower (about 14% of a typical barrier) in 24, and that much higher in 11. Only 10 of the lower ones were converged saddles that lead to the products, and those were at most 0.5 eV lower.", "As a test of the program alone, VASP made r²SCAN+rVV10 single points on the same structures for 1099 steps of smaller fragments without spin. Its barriers differed from our DFT code's by a mean 0.004 eV (0.6% of their mean size), and by at most 0.03."], "outcome": "The top is a saddle that was converged on DFT's forces, with a negative curvature along its mode. DFT relaxations from its two sides gave the structures before and after it. Those could stop at 0.05 eV/Å, so either may be a shelf and no true minimum.", "top_above_the_reactants_eV": {"rev-vdW-DF2": 1.17, "r²SCAN+rVV10": 1.33, "optB88-vdW": 1.16, "RPBE": 1.06, "range": "0.27 eV, 23% of their mean size (0.17 eV without RPBE)"}, "reaction_energy_eV": {"rev-vdW-DF2": -0.53, "r²SCAN+rVV10": -0.63, "optB88-vdW": -0.4, "RPBE": -0.9, "range": "0.50 eV, 81% of their mean size (0.23 eV without RPBE)", "signs": "agree"}, "rates": {"about": "By transition-state theory, at kT/h over the highest in free energy of the top and the two sides, with no tunnelling, diffusion or count of equivalent paths. Where two fragments meet, a constant is per site, and is to be multiplied by both coverages. The adsorbate's atoms vibrate harmonically on a rigid slab, with imaginary modes and those under 50 cm⁻¹ raised to that, which understates the entropy of what is loosely bound.", "°C": [200, 300, 400], "forward": {"rev-vdW-DF2_zero_point_change_to_the_top_eV": -0.05, "rev-vdW-DF2_prefactor_over_the_top_at_300_°C_per_s": "7.2e+12", "log10_rate_constant_per_s": {"rev-vdW-DF2": [1.0, 3.1, 4.6], "r²SCAN+rVV10": [-0.8, 1.6, 3.3], "optB88-vdW": [1.0, 3.1, 4.6], "RPBE": [2.0, 4.0, 5.3], "range": [2.8, 2.4, 2.0], "range_without_RPBE": [1.8, 1.5, 1.3]}}, "backward": {"rev-vdW-DF2_zero_point_change_to_the_top_eV": -0.14, "rev-vdW-DF2_prefactor_over_the_top_at_300_°C_per_s": "3.7e+12", "log10_rate_constant_per_s": {"rev-vdW-DF2": [-4.0, -1.0, 1.0], "r²SCAN+rVV10": [-6.8, -3.3, -0.9], "optB88-vdW": [-2.7, 0.1, 2.0], "RPBE": [-6.8, -3.4, -1.0], "range": [4.1, 3.5, 3.0], "range_without_RPBE": [4.1, 3.4, 2.9]}}}, "in_rev-vdW-DF2": {"apart": {"Co(iPr-amd)2*": "Co to 3 Co and 2 Si; N to 1 Si (×2); N to 1 Co (×2)", "H*": "H to 1 Co and 1 Si", "Co(iPr-amd)*": "Co to 3 Co and 2 Si; N to 1 Co; N to 1 Si", "HiPr-amd*": "C to 1 Co; N to 1 Si; N to 1 Co"}, "along_the_path": {"before": {"eV_against_the_top_on_the_structures_mesh": -0.34, "parting_Co1–N18_Å": 1.97, "forming_N18–H56_Å": 2.16, "bonded": "Co to 2 Co and 3 Si; N to 1 Si (×2); N to 1 Co; H to 1 Co"}, "top": {"eV_against_the_top_on_the_structures_mesh": 0.0, "parting_Co1–N18_Å": 2.14, "forming_N18–H56_Å": 1.37, "bonded": "Co to 2 Co and 2 Si; N to 1 Si (×2); N to 1 Co; H to 1 Co"}, "after": {"eV_against_the_top_on_the_structures_mesh": -0.29, "parting_Co1–N18_Å": 3.13, "forming_N18–H56_Å": 1.05, "bonded": "Co to 3 Co and 2 Si; N to 1 Si (×2); N to 1 Co"}}, "at_the_top": {"bonds_to_the_slab_Å": {"Co1–Si(s)": [2.28, 2.42], "Co1–Co(s)": [2.47, 2.48], "N7–Si(s)": [1.94], "N34–Si(s)": [1.98], "N45–Co(s)": [1.98], "H56–Co(s)": [1.67]}, "own_bonds_Å": {"C2–C6": 1.51, "C6–N7": 1.34, "N7–C8": 1.49, "C8–C10": 1.53, "C8–C14": 1.53, "Co1–N18": 2.14, "C6–N18": 1.35, "N18–C19": 1.49, "C19–C21": 1.52, "C19–C25": 1.53, "C29–C33": 1.51, "Co1–N34": 2.1, "C33–N34": 1.4, "N34–C35": 1.5, "C35–C37": 1.53, "C35–C41": 1.53, "C33–N45": 1.31, "N45–C46": 1.49, "C46–C48": 1.54, "C46–C52": 1.53, "Co1–H56": 1.81}, "bader_charge_e": -0.92, "bader_charges_e": {"Co1": 0.27, "C2": 0.02, "C6": 0.99, "N7": -1.32, "C8": 0.31, "C10": 0.01, "C14": 0.02, "N18": -1.06, "C19": 0.34, "C21": 0.0, "C25": 0.01, "C29": 0.02, "C33": 0.95, "N34": -1.27, "C35": 0.31, "C37": 0.02, "C41": 0.01, "N45": -1.09, "C46": 0.31, "C48": 0.02, "C52": 0.01}, "work_function_eV": {"clean": 4.79, "with_it": 3.08}, "d_band_centre_of_the_bonded_atoms_when_clean_eV": -1.15, "moment_of_the_cell_μB": 1.59, "largest_move_of_a_slab_atom_Å": 0.29, "wavenumbers_cm-1": "651i 60 63 72 80 81 92 96 104 108 111 114 126 136 148 152 159 168 173 175 192 195 202 208 210 224 228 242 250 260 266 273 278 284 302 303 323 332 349 374 393 394 416 416 426 431 442 478 492 499 516 567 586 589 675 693 741 762 782 789 814 845 858 877 882 894 897 903 908 915 925 935 936 939 978 1000 1005 1006 1011 1041 1098 1101 1109 1110 1112 1116 1118 1129 1132 1149 1158 1167 1247 1281 1285 1296 1300 1314 1322 1323 1333 1339 1347 1347 1349 1351 1357 1362 1368 1371 1384 1389 1394 1406 1412 1414 1420 1425 1427 1430 1432 1434 1435 1444 1445 1447 1451 1452 1455 1456 1467 1471 1494 1523 2695 2866 2878 2897 2904 2912 2928 2935 2937 2942 2950 2955 2961 2969 2971 2980 2987 2994 3002 3007 3008 3010 3011 3013 3019 3022 3027 3030 3036 3045 3047 3051 3068 3141", "structure_Å": "Co1 0.00 0.00 1.26; C2 -1.52 -2.41 4.58; H3 -1.38 -1.55 5.24; H4 -2.52 -2.82 4.76; H5 -0.79 -3.18 4.87; C6 -1.32 -2.03 3.13; N7 -1.15 -2.96 2.19; C8 -0.97 -4.39 2.56; H9 -1.04 -4.91 1.59; C10 0.45 -4.65 3.06; H11 0.63 -4.32 4.09; H12 1.17 -4.14 2.40; H13 0.67 -5.73 3.00; C14 -2.08 -5.06 3.38; H15 -2.08 -6.14 3.13; H16 -3.07 -4.67 3.09; H17 -1.97 -4.97 4.47; N18 -1.28 -0.71 2.82; C19 -1.96 0.29 3.69; H20 -1.44 0.30 4.67; C21 -1.81 1.67 3.07; H22 -0.76 1.87 2.78; H23 -2.43 1.77 2.17; H24 -2.12 2.44 3.79; C25 -3.45 -0.02 3.89; H26 -3.94 -0.08 2.91; H27 -3.63 -0.96 4.42; H28 -3.92 0.79 4.47; C29 2.14 1.60 4.26; H30 3.12 1.15 4.50; H31 1.37 1.01 4.78; H32 2.13 2.61 4.66; C33 1.88 1.57 2.78; N34 1.88 0.33 2.14; C35 2.56 -0.86 2.75; H36 2.35 -1.65 2.01; C37 2.01 -1.40 4.08; H38 0.92 -1.29 4.12; H39 2.25 -2.47 4.14; H40 2.45 -0.91 4.96; C41 4.08 -0.71 2.80; H42 4.49 -0.30 1.84; H43 4.56 -1.69 2.98; H44 4.43 -0.01 3.57; N45 1.57 2.63 2.07; C46 1.55 3.99 2.69; H47 1.32 4.64 1.83; C48 0.39 4.20 3.67; H49 0.30 3.41 4.43; H50 -0.57 4.25 3.13; H51 0.52 5.15 4.21; C52 2.91 4.47 3.19; H53 3.22 4.07 4.17; H54 3.70 4.22 2.46; H55 2.89 5.57 3.28; H56 -1.70 -0.54 1.53; Co(s) 0.53 -1.21 -0.82; Si(s) -0.52 1.10 -0.67; Si(s) 2.12 0.39 0.18; Co(s) -1.99 -0.55 -0.11; Si(s) -0.98 -2.64 0.29; Co(s) 1.12 2.50 0.15"}}, "notes": ["Whatever has over nine atoms other than H is in a wider cell than the rest. Each energy is taken against its own cell's clean slab."], "doubts": ["Some of these results are doubtful; see the notes after them."], "notes_on_the_results": {"doubts": ["Co(iPr-amd)2* has a moment, but r²SCAN+rVV10 would make the whole slab a magnet. So that method ran without spin, and its energy includes rev-vdW-DF2's change with spin, of -0.08 eV.", "Co(iPr-amd)* has a moment, but r²SCAN+rVV10 would make the whole slab a magnet. So that method ran without spin, and its energy includes rev-vdW-DF2's change with spin, of -0.00 eV.", "The top has a moment, but r²SCAN+rVV10 would make the whole slab a magnet. So that method ran without spin, and its energy includes rev-vdW-DF2's change with spin, of -0.08 eV."]}, "run_times": ["a search for a fragment's poses with the learned potential PET-MAD (183 atoms): 3,096 s on 16 vCPUs (AMD EPYC).", "a search for a step's saddles with the learned potential PET-MAD, 2 runs (184 atoms): 6,294 to 8,390 s each on 16 vCPUs (AMD EPYC, Intel Xeon).", "rev-vdW-DF2 search for a saddle and its ends in our DFT code, with the learned potential PET-MAD choosing the steps, 2 runs (184 atoms): 1,707 to 5,618 s each on 16 vCPUs (AMD EPYC, Intel Xeon).", "rev-vdW-DF2 relaxation of a slab in our DFT code (128 atoms): 64 s on 16 vCPUs (AMD EPYC).", "rev-vdW-DF2 single point on a slab in our DFT code, with a search for lower electronic states, 4 runs (128 to 184 atoms): 39 to 3,368 s each on 16 vCPUs (AMD EPYC, Intel Xeon).", "r²SCAN+rVV10 single point on a slab in our DFT code, with a search for lower electronic states, 2 runs (128 to 184 atoms): 226 to 543 s each on 16 vCPUs (AMD EPYC, Intel Xeon).", "optB88-vdW single point on a slab in our DFT code, with a search for lower electronic states, 2 runs (128 to 184 atoms): 64 to 873 s each on 16 vCPUs (AMD EPYC).", "RPBE single point on a slab in our DFT code, with a search for lower electronic states, 2 runs (128 to 184 atoms): 42 to 906 s each on 16 vCPUs (AMD EPYC).", "searches for saddles and their ends with a learned potential, and not DFT (184 atoms): 26 s on one shared H100.", "rev-vdW-DF2 force constants of an adsorbate by finite differences in our DFT code, 10 runs (184 atoms): 1,622 to 7,759 s each on 16 vCPUs (AMD EPYC, Intel Xeon)."]}